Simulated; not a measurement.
{"formula": "SrGaGeH", "space_group": "P3m1", "property": "Bader charges", "method": {"name": "r²SCAN, with Bader's analysis of the density", "program": "our DFT code", "known_error": "In our tests on over 100 crystals, our DFT code's and VASP's mean charges of an element differed by 0.01 e in the median, and by about 0.3 e at most, in perchlorates, where our DFT code's match a calculation with all the electrons."}, "notes": ["A Bader charge is not an oxidation state: in a salt it's usually smaller, and in an alloy it also counts how the atoms share the space.", "Our own script averages the atoms' charges, and gives any maximum of the density on a bond between two like atoms of a non-metal or metalloid to those atoms."], "values": {"mean_charges_e": {"Sr": 1.43, "Ga": 0.24, "Ge": -1.06, "H": -0.61}, "mean_basin_volumes_Å3": {"Sr": 19.2, "Ga": 18.4, "Ge": 30.3, "H": 8.8}}, "structure": {"cell": {"a": 4.212, "c": 4.993}, "sites": [["Sr", "1a", 0, 0, 0], ["Ga", "1b", "1/3", "2/3", 0.4447], ["Ge", "1c", "2/3", "1/3", 0.562], ["H", "1b", "1/3", "2/3", 0.0981]], "relaxed_in": "r²SCAN", "starting_structure": "a calculated one from the Materials Project"}, "ground_state": {"method": "r²SCAN", "program": "our DFT code", "energy_above_hull_meV_per_atom": 0, "magnetic_order": "none"}, "notes_on_the_results": {"notes": ["The remaining notes are on the crystal's structure and ground state.", "At its size, the gap in r²SCAN is typically 20 to 40% too narrow, by our tests, and can be under half the real one."]}, "run_times": {"this_property": ["Our DFT code, r²SCAN single point with Bader charges (4 atoms, 486 k-points): 7 s on 4 vCPUs (AMD EPYC)."]}}